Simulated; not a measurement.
{"formula": "RbGdTe2", "space_group": "R-3m", "property": "refractive index and optical absorption", "method": {"name": "r²SCAN+rVV10 by independent particles, moved to HSE06's gap, without excitons, local fields, phonons or spin–orbit coupling", "program": "dft", "known_error": "We have no test on magnets, and in our tests on 54 other crystals with direct gaps over 1.2 eV, it missed the refractive index measured below the gap by 3% on average."}, "notes": ["In a magnet one shift for all transitions is crude, and those within an ion's own shell, which colour many such crystals, are missing. If p, d or f levels of Te form a band edge, spin–orbit coupling mixes them, which can brighten a weak or forbidden transition, though not one that parity forbids, and can shrink the spread between polarisations. r²SCAN+rVV10 misplaces the f levels of Gd, so the transitions from or to them are unreliable.", "The onsets share the error of HSE06's gap. In our tests on 150 semiconductors to which it gave 1 to 4 eV, HSE06 missed the measured gap by 0.3 eV on average, and was up to about 1 eV too narrow in ionic ones.", "The remaining notes are on the crystal's structure and ground state.", "The gap in r²SCAN+rVV10 is typically 20 to 30% too narrow, by our tests.", "With spin–orbit coupling a gap in r²SCAN+rVV10 is usually too narrow, so it needn't be nearer the real one than the gap without.", "r²SCAN+rVV10 can choose the wrong magnetic order, or give one to a crystal that really has none."], "caution": "Some of these results are doubtful; see the notes after them.", "values": {"refractive_index_at_long_wavelengths": 2.48, "electronic_permittivity": 6.17, "refractive_index_at_589_nm": 2.84, "refractive_index_at_589_nm_by_polarisation": {"across c": 2.95, "along c": 2.6}, "birefringence_at_long_wavelengths": 0.166, "birefringence_at_589_nm": 0.389, "abbe_number": null, "onset_of_direct_absorption_at_1_per_μm_eV": 2.27, "onset_above_band_gap_eV": 0.29, "onset_of_direct_absorption_at_10_per_μm_eV": 2.79, "direct_absorption_at_589_nm_per_μm": 0.11, "efficiency_of_an_ideal_solar_cell_0.5_μm_thick_by_direct_absorption_percent": 14.7}, "structure": {"cell": {"a": 4.526, "c": 25.294}, "sites": [["Rb", "3a", 0, 0, 0], ["Gd", "3b", 0, 0, 0.5], ["Te", "6c", 0, 0, 0.2345]], "relaxed_in": "r²SCAN+rVV10", "starting_structure": "a calculated one from the Alexandria database"}, "ground_state": {"method": "r²SCAN+rVV10", "program": "dft", "energy_above_hull_meV_per_atom": 0, "magnetic_order": "antiferromagnetic"}, "notes_on_the_results": {"notes": ["Every transition is moved up by 0.34 eV, which makes the least direct gap 2.10 eV, as in HSE06. The band gap in HSE06 is 1.98 eV, and without phonons nothing is absorbed between the two.", "The transition across r²SCAN+rVV10's least direct gap is weak: its Kane energy 2|p|²/m is 0.26 eV, as a mean over polarisations (0.39 across c and 0.01 along c). That is summed over the 2 transitions within about 0.03 eV of the lowest. The first transition at that point whose mean Kane energy is 1 eV or more lies 0.69 eV higher.", "Some polarisation reaches 1 per μm at 2.15 eV, and at 2.67 eV all of them do, a spread of 0.52 eV. By axis, it is first reached at 2.23 eV across c and 2.66 eV along c.", "Up to 9 eV, the mean ε₂, smoothed by 0.1 eV, has peaks of 9.2 at 3.2 eV, 8.1 at 5.3 eV and 7.5 at 6.4 eV.", "Light of 589 nm lies above the direct gap, so the index there is the real part of a complex one, which we haven't tested and which can change fast with the wavelength. The mean index rises by 0.4646 from 656 to 486 nm, for an Abbe number of 4.0, which doesn't count, since the crystal absorbs at or near those wavelengths.", "Sunlight (AM1.5G) offers 15.1 mA/cm² above the band gap of 1.98 eV, of which a film 500 nm thick on a mirror, with no reflection at its front, absorbs 9.6 by direct transitions. With only the radiative loss of a perfect absorber with that gap, a film's efficiency would be 14.7%.", "The order of its spins splits polarisations that the given structure makes alike, so the spread of the onsets is unsure, and the birefringence may owe something to that order.", "Spin–orbit coupling, which is left out, narrows the band gap by an estimated 0.27 eV, and may move the onsets by as much. The absorption at 589 nm could then be much stronger."]}, "run_times": {"this_property": ["HSE06 single point with band energies (8 atoms, 30 k-points, bands at 5 k-points, spin-polarised): 34 s on 16 vCPUs (AMD EPYC).", "PBEsol+U single point (8 atoms, 10 k-points, spin-polarised): 9 s on 4 vCPUs (Intel Xeon).", "HSE06 single point (8 atoms, 30 k-points, spin-polarised): 21 s on 16 vCPUs (Intel Xeon).", "r²SCAN+rVV10 single point with independent-particle optics (8 atoms, 128 k-points, 134 bands, k·p interpolation between the k-points, spin-polarised): 61 s on 16 vCPUs (AMD EPYC).", "r²SCAN+rVV10 single point with independent-particle optics (8 atoms, 128 k-points, 1 k-point for the optics, 42 empty bands, spin-polarised): 31 s on 16 vCPUs (Intel Xeon).", "Together these used 40 vCPU-minutes."]}}